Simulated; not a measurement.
{"formula": "Hf3TiSe8", "space_group": "R-3m", "property": "band gap", "method": {"name": "HSE06, without phonons or spin–orbit coupling, but for the values that name the coupling", "program": "dft", "known_error": "In our tests on 27 semiconductors to which it gave under 1 eV, HSE06 missed the measured gap by 0.2 eV on average."}, "notes": ["The change that spin–orbit coupling makes to the gap is from HSE06 made self-consistent with it.", "In our tests on 16 gaps under 4 eV, HSE06 with the coupling was 0.2 eV narrower than measured on average, and it can be 1 eV narrower in an ionic crystal.", "The remaining notes are on the crystal's structure and ground state.", "The ground state's two gaps alone don't show whether spin–orbit coupling has inverted the bands."], "values": {"band_gap_eV": 0.69, "gap_type": "direct", "valence_top_at": "Γ", "conduction_bottom_at": "Γ", "least_direct_gap_eV": 0.69, "band_gap_with_spin_orbit_eV": 0.48, "least_direct_gap_with_spin_orbit_eV": 0.48}, "structure": {"cell": {"a": 7.416, "c": 19.002}, "sites": [["Hf", "9d", 0.5, 0, 0.5], ["Ti", "3b", 0, 0, 0.5], ["Se", "6c", 0, 0, 0.2496], ["Se", "18h", 0.162, 0.838, 0.5809]], "relaxed_in": "r²SCAN+rVV10", "starting_structure": "a calculated one from the Alexandria database"}, "ground_state": {"method": "r²SCAN+rVV10", "program": "dft", "energy_above_hull_meV_per_atom": 21, "band_gap_eV": 0.29, "band_gap_with_spin_orbit_eV": 0.11, "magnetic_order": "none"}, "run_times": {"this_property": ["HSE06 single point with band energies, 8 runs (12 atoms): from 31 s (3×3×3 k-mesh, bands at 3 k-points) to 71 s (50 k-points, bands at 6 k-points) on 16 vCPUs (Intel Xeon), summing to 6.6 min.", "HSE06 single point, 3 runs (12 atoms): from 18 s (3×3×3 k-mesh) to 54 s (4×4×4 k-mesh) on 16 vCPUs (Intel Xeon), summing to 90 s.", "HSE06+SOC single point (12 atoms, 50 k-points): 82 s on 32 vCPUs (AMD EPYC).", "HSE06+SOC single point with band energies (12 atoms, 50 k-points, bands at 3 k-points): 3.2 min on 32 vCPUs (AMD EPYC).", "Together these used 4.6 vCPU-hours."]}}